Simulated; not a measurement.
{"formula": "Y3Pd4", "space_group": "R-3", "property": "surface energy and work function", "of": {"face": "(1 0 -1 1)", "terminations": ["Y, with Pd at 0.23 Å and Pd at 0.48 Å beneath it as cut", "Y, with Pd at 0.26 Å and Pd at 1.11 Å beneath it as cut"]}, "method": {"name": "r²SCAN on a slab", "program": "dft", "known_error": "In our r²SCAN tests, work functions were 0.2 eV too low on average and up to 0.7 (37 faces of 16 crystals), and five elements' mean surface energies within 21% of measurement; compounds' are untested."}, "notes": ["The surface stress is rough: in our test on one face of a metal, it went from 0.8 to 1.9 N/m with the mesh and the thickness.", "The cut breaks 26.6 Y–Pd (2.87 to 3.33 Å), 8.9 Pd–Pd (2.86 to 3.52 Å) and 1.8 Y–Y (3.47 Å) bonds per nm², for the two new faces together.", "The slab's two sides differ, so its energy and stress are their means, and any pair of numbers is in the order of the terminations.", "The slab is bare and stoichiometric. A learned potential (PET-OMat) chose its cut and starting positions, from which r²SCAN relaxed it, with its middle held. A reconstruction may have been missed, and no other thickness was tried."], "structure": {"cell": {"a": 13.205, "c": 5.725}, "sites": [["Y", "18f", 0.0406, 0.21, 0.2368], ["Pd", "3a", 0, 0, 0], ["Pd", "3b", 0, 0, 0.5], ["Pd", "18f", 0.0523, 0.2707, 0.7216]], "relaxed_in": "r²SCAN", "starting_structure": "a calculated one from the Materials Project", "slab": {"atoms": 42, "thickness_A": 15.4, "surface_cell": {"a": 7.86, "b": 7.86, "gamma": 114.3}}}, "values": {"mean_surface_energy_J_per_m2": 1.4, "work_function_eV": [3.35, 3.22], "mean_tensile_surface_stress_averaged_over_directions_N_per_m": 0.9, "outer_atoms_move_out_from_slab_middle_A": [{"Y": -0.12}, {"Y": -0.18}]}, "ground_state": {"method": "r²SCAN", "program": "dft", "energy_above_hull_meV_per_atom": 0, "magnetic_order": "none"}, "notes_on_the_results": {"notes": ["Another cut of this face gives 1.38 J/m², as the mean of its two sides.", "Another cut of this face gives 1.4 J/m²."]}, "run_times": {"this_property": ["The learned potential PET-OMat, first guess at the structure, which DFT may not use (14 atoms): 10 s on 4 vCPUs (AMD EPYC).", "The learned potential PET-OMat, screening and relaxations of candidate slabs, 3 runs (at most 112 atoms): from 60 s (1 face) to 5.2 min (13 faces) on 16 vCPUs (AMD EPYC), summing to 7.2 min.", "r²SCAN relaxation in a fixed cell, 6 runs (cell with vacuum): from 83 s (28 atoms, 35 k-points, 7 steps) to 4.1 min (84 atoms, 15 k-points, 6 steps) on 16 vCPUs (AMD EPYC), summing to 15 min.", "r²SCAN single point, 11 runs: from 47 s (14 atoms, 700 k-points) to 3.0 min (84 atoms, 28 k-points, cell with vacuum) on 16 vCPUs (AMD EPYC), summing to 19 min.", "Together these used 11 vCPU-hours.", "These runs were for 6 cuts of its faces together."]}}